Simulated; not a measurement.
{"material": "amorphous Ta₀.₉Hf₀.₁O₂.₄₅ on monolayer MoS₂", "family": "amorphous insulators on monolayer channels", "design": {"channel": "MoS2", "host": "Ta", "guest": "Hf", "share": 0.1, "nitrogen": 0}, "what": "one periodic stack of amorphous Ta₀.₉Hf₀.₁O₂.₄₅ and monolayer MoS₂, with two interfaces", "formula": "Hf3Mo12Ta28H8O80S24", "method": "A stack is periodic, with one perfect trigonal prismatic sheet of 12 formula units between the two faces of a film of the insulator. The film was melted and quenched alone by the learned potential PET-MAD, with every mass set to 25 u, and four hydrogens on each face, which extra anions balance (two H₂O in an oxide). Restraints kept it within 21 Å, the anions apart, and each hydrogen on an anion near its face. That potential, with D3's dispersion, laid the sheet on the film and set the stack's height. Then r²SCAN+rVV10 relaxed its atoms for up to about eight steps at Γ, and r²SCAN at one other k-point lined up the sheet and the film's middle by the potentials at their atoms. The insulator's edges are medians over 6 cells of the glass alone, which PET-MAD quenched and r²SCAN relaxed. They are from PBE0 with 1/ε∞ of exact exchange, in one snapshot of PET-MAD's zero-point and 300 K vibrations. The sheet is cut from the 2H crystal, as r²SCAN+rVV10 relaxes that. Its edges are the free sheet's in HSE06, each moved as spin–orbit coupling moves r²SCAN's. The code is our DFT code, but for the crystal, the spin–orbit shifts and the glass's ε∞, which are VASP's.", "check_against_measurements": {"summary": "This method failed its check, against 20 barriers for holes by photoemission on MoS₂ and WS₂ of one or more layers. A change of insulator was 1.31 eV off (root mean square), where 0.5 was allowed and predicting no change gives 1.28. The values were 1.0 eV off, and the worst, one each of TiO₂ and ZnO, 2.5 eV. Three changes of channel on silica were 0.95 eV off, against 0.57. Six conduction edges by internal photoemission were from 0.4 eV too low to 1.4 eV too high. These figures are from before hydrogen was tethered to the anions in the melt. The channel's gap, which the barrier for electrons subtracts, is unchecked, as are the density, the permittivity and the bonds.", "properties": {}}, "caveats": ["The barriers rest on the dipoles of the film's faces, which the potential and the assumed amount of hydrogen set, and the standard errors leave that out. The potential feels no long-range field, and nothing keeps a film unpolarised. So a stack's barriers are for the film's middle, between faces whose own can differ by 2 eV. An insulator that is grown on a sheet may meet it quite differently, and its screening of the sheet's gap isn't included.", "A stack has a gap if r²SCAN gives it over 0.3 eV at its one k-point. The others are averaged in, and the mean is unsound if they are the majority.", "By our own rule, a cell is partly crystallised if its cations' strongest Bragg peak is over half a perfect crystal's. Glassy ones have 0.15 to 0.4 of it, and some lie between.", "The hybrid's gaps of these glasses can miss those of real films by about 2 eV either way. Silica's is 9.9 eV against a measured 8.9 (Afanas'ev and Stesmans, 2000).", "The quick quench leaves defects in some films, such as molecules of water, or silicon with under four anions."], "this_stack": {"electron_barrier_ev": 0.953, "hole_barrier_ev": 2.58, "r2scan_gap_at_one_k_point_ev": 2.127}, "mean_of_all_stacks": {"electron_barrier_ev": 1.193, "hole_barrier_ev": 2.344, "percent_with_a_gap": 100.0}, "partly_crystallised": false, "strongest_bragg_peak_of_the_cations": 0.291, "closest_pair_across_without_hydrogen": {"atoms": "S–O", "angstrom": 2.9}, "hydrogens_on_no_anion": 0, "oxygens_with_two_or_more_hydrogens": 1, "quench_ps": 14.4, "structure_from_learned_potential": {"lattice_angstrom": [[11.0, 0.0, 0.0], [-5.5, 9.526, 0.0], [0.0, 0.0, 25.602]], "sites_fractional": [["Mo", 0.1754, 0.6597, 0.06], ["S", 0.842, 0.3267, 0.9995], ["S", 0.8407, 0.3276, 0.121], ["Mo", 0.3416, 0.993, 0.0612], ["S", 0.0089, 0.6606, 0.9995], ["S", 0.0089, 0.659, 0.1205], ["Mo", 0.1756, 0.1595, 0.0615], ["S", 0.8424, 0.8274, 0.9996], ["S", 0.8404, 0.8269, 0.1208], ["Mo", 0.3407, 0.4927, 0.0604], ["S", 0.009, 0.1595, 0.0016], ["S", 0.0072, 0.16, 0.1218], ["Mo", 0.5073, 0.8265, 0.0599], ["S", 0.1745, 0.4924, 0.9997], ["S", 0.1752, 0.4943, 0.1211], ["Mo", 0.5077, 0.3271, 0.0605], ["S", 0.1764, 0.9933, 0.0009], ["S", 0.1749, 0.9925, 0.1221], ["Mo", 0.6744, 0.6596, 0.0601], ["S", 0.3401, 0.3255, 1.0], ["S", 0.3425, 0.3282, 0.1216], ["Mo", 0.8409, 0.9932, 0.0604], ["S", 0.507, 0.6591, 0.9994], ["S", 0.5079, 0.6603, 0.1208], ["Mo", 0.6745, 0.1607, 0.0601], ["S", 0.341, 0.8276, 0.9996], ["S", 0.3412, 0.8258, 0.1211], ["Mo", 0.841, 0.4932, 0.06], ["S", 0.5066, 0.16, 0.9999], ["S", 0.5087, 0.1613, 0.1213], ["Mo", 0.0088, 0.8267, 0.0607], ["S", 0.6737, 0.4928, 0.9993], ["S", 0.675, 0.4942, 0.121], ["Mo", 0.0081, 0.3272, 0.0608], ["S", 0.6749, 0.994, 0.9993], ["S", 0.6743, 0.9938, 0.1202], ["O", 0.9027, 0.661, 0.8705], ["O", 0.7717, 0.953, 0.7339], ["Ta", 0.932, 0.3159, 0.3791], ["O", 0.3356, 0.6122, 0.5647], ["Ta", 0.7616, 0.5144, 0.4219], ["Ta", 0.9627, 0.2549, 0.8294], ["Ta", 0.2983, 0.0011, 0.6332], ["O", 0.7809, 0.1371, 0.3441], ["O", 0.7957, 0.2664, 0.2481], ["O", 0.5576, 0.8957, 0.6403], ["O", 0.5481, 0.194, 0.3056], ["O", 0.8835, 0.3822, 0.8598], ["Hf", 0.103, 0.5429, 0.7285], ["O", 0.0876, 0.4988, 0.3834], ["O", 0.7967, 0.3765, 0.385], ["Ta", 0.2786, 0.9114, 0.7774], ["O", 0.1861, 0.7195, 0.7764], ["O", 0.9498, 0.5119, 0.6763], ["O", 0.0492, 0.56, 0.5769], ["O", 0.0479, 0.8854, 0.4353], ["O", 0.0716, 0.4048, 0.7854], ["Ta", 0.0953, 0.2728, 0.4953], ["O", 0.9106, 0.5535, 0.7668], ["O", 0.2874, 0.6464, 0.6861], ["O", 0.6504, 0.5266, 0.7461], ["O", 0.8315, 0.8812, 0.3515], ["O", 0.5985, 0.5953, 0.5297], ["O", 0.4885, 0.1084, 0.6112], ["Ta", 0.221, 0.2811, 0.35], ["Ta", 0.6665, 0.1184, 0.2875], ["O", 0.3776, 0.2324, 0.3836], ["Ta", 0.3877, 0.727, 0.6257], ["O", 0.5138, 0.9358, 0.3266], ["O", 0.0314, 0.2659, 0.8969], ["O", 0.0555, 0.1086, 0.6985], ["O", 0.2883, 0.3588, 0.5179], ["Ta", 0.0014, 0.8844, 0.365], ["O", 0.658, 0.3664, 0.6803], ["O", 0.3286, 0.4967, 0.3505], ["Ta", 0.2235, 0.2805, 0.6857], ["O", 0.0482, 0.0857, 0.5022], ["O", 0.6252, 0.4517, 0.8437], ["O", 0.2688, 0.9272, 0.7018], ["Ta", 0.8146, 0.4867, 0.8307], ["O", 0.1202, 0.076, 0.3514], ["Ta", 0.0844, 0.9279, 0.5123], ["O", 0.098, 0.3767, 0.6808], ["O", 0.2054, 0.3327, 0.4225], ["Ta", 0.7367, 0.7381, 0.5872], ["O", 0.6994, 0.8532, 0.5296], ["O", 0.1254, 0.9655, 0.7802], ["O", 0.8505, 0.1684, 0.6347], ["Ta", 0.2739, 0.5479, 0.4109], ["O", 0.9032, 0.5425, 0.4738], ["O", 0.3574, 0.2816, 0.8344], ["O", 0.8905, 0.707, 0.2226], ["O", 0.6818, 0.3149, 0.7861], ["Ta", 0.5093, 0.349, 0.783], ["O", 0.5036, 0.0689, 0.4282], ["O", 0.1209, 0.0874, 0.9043], ["Ta", 0.4149, 0.4837, 0.5678], ["O", 0.5098, 0.3743, 0.5814], ["O", 0.6568, 0.11, 0.7059], ["O", 0.6326, 0.877, 0.424], ["O", 0.8746, 0.6474, 0.3652], ["O", 0.444, 0.1508, 0.7659], ["Hf", 0.9646, 0.3733, 0.6192], ["O", 0.6018, 0.3619, 0.4653], ["O", 0.2979, 0.1678, 0.6574], ["Ta", 0.4404, 0.1959, 0.4454], ["Ta", 0.535, 0.3577, 0.316], ["O", 0.4645, 0.9343, 0.788], ["Ta", 0.7378, 0.0023, 0.6674], ["O", 0.0284, 0.307, 0.5554], ["O", 0.7807, 0.3454, 0.5848], ["Ta", 0.6121, 0.3042, 0.6134], ["O", 0.8377, 0.8334, 0.8196], ["O", 0.8068, 0.8926, 0.6314], ["O", 0.773, 0.6144, 0.6288], ["O", 0.3044, 0.833, 0.608], ["Ta", 0.4973, 0.911, 0.3964], ["O", 0.9423, 0.2479, 0.4435], ["O", 0.1601, 0.5058, 0.4793], ["Ta", 0.1979, 0.1014, 0.8422], ["Ta", 0.6131, 0.1171, 0.7727], ["O", 0.1619, 0.7965, 0.5039], ["Hf", 0.9504, 0.9497, 0.7467], ["O", 0.6894, 0.487, 0.2773], ["O", 0.7524, 0.6802, 0.4441], ["O", 0.9093, 0.7994, 0.5405], ["O", 0.5446, 0.659, 0.6174], ["O", 0.3577, 0.3208, 0.2926], ["O", 0.6016, 0.4687, 0.3745], ["O", 0.4415, 0.6141, 0.4535], ["O", 0.3058, 0.399, 0.6273], ["O", 0.0339, 0.132, 0.8079], ["O", 0.0551, 0.276, 0.3317], ["O", 0.2842, 0.9871, 0.8482], ["Ta", 0.8064, 0.572, 0.7008], ["O", 0.3273, 0.7489, 0.4051], ["Ta", 0.8945, 0.6232, 0.2877], ["O", 0.6327, 0.9824, 0.2356], ["O", 0.9032, 0.7667, 0.7132], ["O", 0.0531, 0.8161, 0.3065], ["Ta", 0.6321, 0.7335, 0.4729], ["Ta", 0.0744, 0.6037, 0.5087], ["O", 0.1633, 0.9706, 0.5821], ["O", 0.7678, 0.1322, 0.8128], ["O", 0.9655, 0.5121, 0.2777], ["O", 0.297, 0.0974, 0.49], ["O", 0.3583, 0.3542, 0.7386], ["H", 0.5658, 0.8846, 0.241], ["H", 0.8172, 0.9612, 0.3513], ["H", 0.8736, 0.3671, 0.2535], ["H", 0.9641, 0.8005, 0.2146], ["H", 0.9555, 0.687, 0.9026], ["H", 0.7372, 0.7918, 0.8203], ["H", 0.8641, 0.7765, 0.842], ["H", 0.067, 0.2002, 0.9058]]}, "structure_after_r2scan": {"lattice_angstrom": [[11.0, 0.0, 0.0], [-5.5, 9.526, 0.0], [0.0, 0.0, 25.602]], "sites_fractional": [["Mo", 0.2567, 0.6924, 0.0593], ["S", 0.9234, 0.3596, 0.9994], ["S", 0.9227, 0.3602, 0.1213], ["Mo", 0.4231, 0.0255, 0.0598], ["S", 0.089, 0.6924, 0.9985], ["S", 0.0909, 0.6929, 0.1203], ["Mo", 0.2568, 0.1924, 0.0608], ["S", 0.9226, 0.8591, 0.9989], ["S", 0.9233, 0.8584, 0.1209], ["Mo", 0.4228, 0.5255, 0.0601], ["S", 0.091, 0.1941, 0.0012], ["S", 0.0896, 0.1926, 0.1219], ["Mo", 0.5901, 0.8594, 0.0599], ["S", 0.2556, 0.5243, 0.9989], ["S", 0.2572, 0.5273, 0.1212], ["Mo", 0.5891, 0.3586, 0.0597], ["S", 0.2572, 0.0267, 0.9992], ["S", 0.2567, 0.0249, 0.1212], ["Mo", 0.756, 0.6919, 0.06], ["S", 0.4218, 0.3582, 0.999], ["S", 0.4238, 0.3596, 0.1214], ["Mo", 0.9232, 0.026, 0.0604], ["S", 0.5895, 0.692, 0.999], ["S", 0.5898, 0.6926, 0.121], ["Mo", 0.7565, 0.1929, 0.0603], ["S", 0.4237, 0.8594, 0.9985], ["S", 0.4226, 0.8582, 0.1205], ["Mo", 0.9224, 0.5259, 0.06], ["S", 0.5901, 0.1923, 0.9988], ["S", 0.5887, 0.1921, 0.1208], ["Mo", 0.0901, 0.8595, 0.0596], ["S", 0.7557, 0.5254, 0.9987], ["S", 0.7547, 0.5244, 0.1208], ["Mo", 0.0897, 0.36, 0.0609], ["S", 0.7575, 0.0269, 0.9991], ["S", 0.7564, 0.0259, 0.1211], ["O", 0.8601, 0.6514, 0.8665], ["O", 0.7589, 0.9628, 0.732], ["Ta", 0.9138, 0.3313, 0.3698], ["O", 0.3105, 0.6081, 0.5624], ["Ta", 0.7335, 0.5044, 0.4284], ["Ta", 0.9381, 0.2437, 0.8295], ["Ta", 0.2704, 0.9899, 0.6324], ["O", 0.7708, 0.1526, 0.333], ["O", 0.75, 0.2464, 0.2325], ["O", 0.5294, 0.8827, 0.6447], ["O", 0.5302, 0.1956, 0.3042], ["O", 0.8597, 0.3747, 0.856], ["Hf", 0.0739, 0.5267, 0.729], ["O", 0.0783, 0.5044, 0.3838], ["O", 0.7678, 0.3673, 0.3938], ["Ta", 0.259, 0.8991, 0.7754], ["O", 0.1704, 0.7082, 0.7752], ["O", 0.9153, 0.4948, 0.6781], ["O", 0.0213, 0.5504, 0.5808], ["O", 0.0208, 0.8784, 0.4371], ["O", 0.0525, 0.3919, 0.7855], ["Ta", 0.0562, 0.2652, 0.4911], ["O", 0.9017, 0.5465, 0.767], ["O", 0.2566, 0.6339, 0.6839], ["O", 0.6629, 0.5351, 0.7648], ["O", 0.8026, 0.8684, 0.3523], ["O", 0.575, 0.5859, 0.531], ["O", 0.463, 0.0982, 0.6138], ["Ta", 0.1987, 0.2751, 0.3505], ["Ta", 0.6373, 0.1112, 0.2816], ["O", 0.3588, 0.225, 0.3835], ["Ta", 0.3619, 0.7172, 0.6254], ["O", 0.5056, 0.9417, 0.3295], ["O", 0.0009, 0.246, 0.8971], ["O", 0.0497, 0.1017, 0.6972], ["O", 0.2494, 0.347, 0.5179], ["Ta", 0.974, 0.8748, 0.3664], ["O", 0.5952, 0.3712, 0.6922], ["O", 0.3181, 0.493, 0.3541], ["Ta", 0.2109, 0.2775, 0.6839], ["O", 0.0135, 0.0782, 0.5013], ["O", 0.5858, 0.3993, 0.8465], ["O", 0.2307, 0.9173, 0.7003], ["Ta", 0.7827, 0.4746, 0.8284], ["O", 0.0926, 0.0681, 0.3539], ["Ta", 0.0539, 0.9233, 0.5133], ["O", 0.0649, 0.3636, 0.6799], ["O", 0.1865, 0.327, 0.4229], ["Ta", 0.7064, 0.7189, 0.5903], ["O", 0.6659, 0.8423, 0.5346], ["O", 0.0958, 0.945, 0.781], ["O", 0.8351, 0.1485, 0.6262], ["Ta", 0.2566, 0.5433, 0.4129], ["O", 0.8766, 0.534, 0.4804], ["O", 0.3273, 0.2631, 0.8269], ["O", 0.9234, 0.6424, 0.2256], ["O", 0.667, 0.3045, 0.7794], ["Ta", 0.4887, 0.3336, 0.7795], ["O", 0.4766, 0.0621, 0.4319], ["O", 0.0981, 0.0667, 0.9029], ["Ta", 0.3838, 0.475, 0.564], ["O", 0.4782, 0.3647, 0.5808], ["O", 0.6511, 0.1226, 0.6992], ["O", 0.615, 0.8768, 0.4273], ["O", 0.8519, 0.6363, 0.3707], ["O", 0.4253, 0.1377, 0.7629], ["Hf", 0.9282, 0.3578, 0.6197], ["O", 0.5707, 0.3548, 0.4694], ["O", 0.3018, 0.1778, 0.6566], ["Ta", 0.4122, 0.188, 0.4477], ["Ta", 0.5117, 0.354, 0.3193], ["O", 0.4466, 0.9234, 0.7772], ["Ta", 0.7164, 0.9957, 0.6647], ["O", 0.9805, 0.3028, 0.5481], ["O", 0.7341, 0.3327, 0.6016], ["Ta", 0.561, 0.2947, 0.6247], ["O", 0.8044, 0.8282, 0.8164], ["O", 0.7778, 0.8729, 0.6347], ["O", 0.7421, 0.5987, 0.6326], ["O", 0.2819, 0.8283, 0.6066], ["Ta", 0.4804, 0.9106, 0.3988], ["O", 0.9251, 0.249, 0.4339], ["O", 0.1348, 0.4997, 0.4792], ["Ta", 0.1728, 0.0841, 0.8405], ["Ta", 0.5987, 0.1089, 0.767], ["O", 0.1291, 0.7881, 0.5077], ["Hf", 0.9311, 0.9473, 0.7464], ["O", 0.6715, 0.4905, 0.2824], ["O", 0.7307, 0.6764, 0.4474], ["O", 0.8805, 0.7944, 0.5429], ["O", 0.5122, 0.645, 0.6184], ["O", 0.3368, 0.3171, 0.2936], ["O", 0.5789, 0.463, 0.3784], ["O", 0.4197, 0.61, 0.4588], ["O", 0.2711, 0.3885, 0.6235], ["O", 0.0098, 0.1188, 0.807], ["O", 0.0456, 0.2833, 0.3282], ["O", 0.2665, 0.9733, 0.8451], ["Ta", 0.7876, 0.5657, 0.7064], ["O", 0.3135, 0.7456, 0.4061], ["Ta", 0.8729, 0.5944, 0.296], ["O", 0.5872, 0.9638, 0.2327], ["O", 0.8811, 0.7592, 0.7138], ["O", 0.0208, 0.7984, 0.3095], ["Ta", 0.611, 0.7325, 0.4758], ["Ta", 0.0509, 0.5958, 0.5125], ["O", 0.1357, 0.9713, 0.5832], ["O", 0.7461, 0.121, 0.8109], ["O", 0.9143, 0.4553, 0.3053], ["O", 0.2639, 0.0897, 0.4904], ["O", 0.3494, 0.3627, 0.7349], ["H", 0.5251, 0.8658, 0.2397], ["H", 0.7938, 0.9516, 0.3521], ["H", 0.8376, 0.3346, 0.2342], ["H", 0.9761, 0.7316, 0.2084], ["H", 0.9297, 0.6872, 0.8938], ["H", 0.7038, 0.7785, 0.8127], ["H", 0.8286, 0.769, 0.8385], ["H", 0.0384, 0.1825, 0.9061]]}, "definitions": "The barrier for holes is the channel's valence edge less the insulator's, and that for electrons is the insulator's conduction edge less the channel's. By our own rule, the glass's valence edge passes over one filled level for every 20 anions, which in oxides usually puts it 0.2 to 0.7 eV under the highest, and with nitrogen can put it further. Its conduction edge passes over up to as many empty levels that are spread over fewer than ten atoms.", "run_times": ["r²SCAN and HSE06 on the channel in our DFT code, 2 runs (3 to 12 atoms): 8 to 30 s each on 16 vCPUs (AMD EPYC, Intel Xeon).", "melt, quench and vibrations of the glass with PET-MAD, 6 runs (100 atoms): 1,590 to 1,985 s each on 4 vCPUs (AMD EPYC).", "r²SCAN relaxation of the glass in our DFT code, 6 runs (100 atoms): 165 to 435 s each on 16 vCPUs (AMD EPYC, Intel Xeon).", "levels of the glass in our DFT code, once with HSE06 and twice with dielectric-dependent PBE0, 6 runs (100 atoms): 236 to 501 s each on 16 vCPUs (AMD EPYC).", "melt and quench of the film with PET-MAD, 16 runs (119 atoms): 1,357 to 2,271 s each on 4 vCPUs (AMD EPYC, Intel Xeon).", "relaxation of the sheet on the film with PET-MAD and D3, 16 runs (155 atoms): 177 to 1,495 s each on 4 vCPUs (AMD EPYC, Intel Xeon).", "r²SCAN+rVV10 relaxation of the stack in our DFT code, 16 runs (155 atoms): 76 to 214 s each on 16 vCPUs (AMD EPYC, Intel Xeon)."]}